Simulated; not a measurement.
{"reaction": "[GaCl₂(H₂O)₄]⁺ + Cl⁻ ⇌ [GaCl₃(H₂O)] + 3 H₂O", "what": "Binding of Cl⁻, to give Ga(III) with 3 × chloride, at a net charge of 0", "ligand": {"name": "chloride", "as_a_neutral_molecule": "HCl", "SMILES_without_its_movable_protons,_and_with_its_donors_numbered": "[Cl-:1]"}, "about": "An equilibrium in water at 25 °C and infinite dilution, of the sort that decides what wet etches, cleans and polishes dissolve and keep in solution. A complex here has one central atom, and is given in its lowest form found, with whatever number of bound waters that has. Ions and ligands are crossed to fill series, so many of these species would really precipitate, polymerise or react further, or form too slowly to be seen, and none of that is considered.", "series": ["Binding of Cl⁻, to give M(III) with 3 × chloride, at a net charge of 0", "Binding of L, with a charge of −1, to give Ga(III) with 3 × L, at a net charge of 0", "Binding of Cl⁻, to give Ga(III) with n × chloride, at a net charge of +3 − n"], "method": {"solvent": "There are two models of the water, both inside a continuum. The fuller one gives each solute 12 explicit outer waters, beyond any that are bound to its centre. The other has no outer waters. The continuum has no hydrogen bonds, and hydrates small or highly charged ions too weakly, so without outer waters a reaction that neutralises charge is often too favourable by many powers of ten.", "structures": "The learned potential OrbMol-v2, with a cheap continuum and corrections from DFT, searched the number of bound waters, the donors, the protons' places, the shape and the conformation. The lowest forms were then relaxed in B3LYP-D4 by PySCF, in C-PCM water with SMD's radii, with def2-SVP on H to F, def2-TZVP on heavier atoms (less the main groups' f functions), and diffuse functions on N, chalcogens and halogens. They were ranked by their free energy in ωB97M-V, the main method, less 8 kJ/mol for each bound water, which is our estimate of its gain from outer waters. The lowest was given outer waters, as were any close second and any likely form with one or two more bound waters, which may last only among outer ones. The lowest of those was then taken, by that method and the potential's vibrations, or by DFT's own where those were in doubt. It's used in every method. The model with no outer waters uses the form from which that cluster was begun, which needn't be its own lowest. Except under its clusters, a species is described below as it is with no outer waters.", "outer_waters": "The learned potential searched about 250 arrangements of the outer waters on that form, and B3LYP-D4 relaxed the whole of the likeliest cluster in which the solute keeps its protons and ligands. Its vibrations are from one-sided differences of DFT's forces, less the potential's estimate of their anharmonic error. A solute X has the chemical potential of X(H₂O)₁₂, less that of (H₂O)₁₂ at a twelfth of the liquid's concentration. One minimum so stands for the liquid's many arrangements. Bound waters may come off as it relaxes, which leaves more than 12 outer ones, and those further ones are subtracted at water's own chemical potential. The solute's conformation isn't searched again among the waters, so it may keep an inner hydrogen bond that they would really open. A free ligand, or an ion with only water's ligands, usually has the mean of two or three independent searches. Any CCSD(T) value with outer waters is ωB97M-V's, plus what CCSD(T) changes in the reaction without them, in which each proton is for this counted as H₃O⁺ less H₂O. There is none if a species has another form among the waters.", "free_energies": "All methods share the terms for nuclear motion: a rigid rotor with B3LYP-D4's unscaled harmonic vibrations, from differences of its forces, with Grimme's free-rotor entropy for modes under about 100 cm⁻¹. Small imaginary wavenumbers, which waters' nearly free turns often give, count as real. The terms include the spin's multiplicity and the symmetry number, which for a complex and its clusters is that of its donors on the nearest ideal polyhedron, halved if it's chiral and its ligand isn't. A linear complex has the whole molecule's, if that is larger. Other forms, conformers and orbital degeneracy aren't counted. Solutes are at 1 mol/L, and water is the pure liquid.", "energies": "Final energies are single points by PySCF, in the def2-TZVPD basis with density fitting, in SMD's continuum of water at 25 °C, with SMD18's radii for Br and I and at least 2 Å for each metal. Elements past Kr have def2's scalar-relativistic core potentials, and there is no other relativity, no spin–orbit coupling and no counterpoise correction. The second continuum is C-PCM, with 1.2 times the van der Waals radii (1.32 Å for H, and at least 2.4 Å for metals) and no surface tensions. The values in a vacuum are on the same structures. There most ions with two or more negative charges don't bind their last electrons, which only the basis holds in. CCSD(T) is a composite estimate of its basis limit in a vacuum, with ωB97M-V's solvation energy added: Hartree–Fock in quadruple zeta, MP2's correlation extrapolated from triple and quadruple zeta (both by PySCF), and Psi4's DLPNO-CCSD(T) less its local MP2 in triple zeta, with its normal cut-offs, but for a tight one on pairs and looser ones on triples. The bases are jun-cc-pV(n+d)Z for H, B to F and Al to Cl, cc-pwCVnZ for the d block, and aug-cc-pwCVnZ less its highest diffuse shell for the heavier p block, with core potentials from Cu on. The d block's outer cores and the heavier p block's d shells are correlated, and other cores are frozen. On 14 small reactions of ours, the local approximation was 0.014 eV (0.6% of their mean size) from canonical CCSD(T) on average, and at most 0.04 eV (3%), and bound every complex a little too weakly.", "water": "With outer waters, a water molecule's chemical potential is the step from (H₂O)₁₂ to (H₂O)₁₃, by the means of about 16 searches of each. Without them, it's that of one molecule in the continuum, at 55.34 mol/L.", "properties": "Charges, spins and Wiberg's bond orders are of ωB97M-V's orbitals in SMD, in intrinsic atomic orbitals that are built on the free atoms' Hartree–Fock orbitals. The frontier levels are that calculation's too, where the lowest empty one is often a diffuse state, and the dipole is about the centre of mass.", "tests": "Of 464 species that were searched again with twice the starts, 13 came out over 14 kJ/mol lower with outer waters, which is 2.5 powers of ten in a constant, and 13 as much higher. The largest fall was 25 kJ/mol. Of 925 searches of outer waters on ions that had several, 1 ended over 25 kJ/mol above their middle one, or the lower of two. Such a stray is left out, but wouldn't be noticed in a complex with a ligand, which nearly always has only one. In 189 reactions with no outer waters, ωB97M-V/def2-QZVPPD was 2.9 kJ/mol from the main method on average (4.2% of their free energies' mean size). In 189 reactions with no outer waters, ωB97M-V by Psi4 was 0.9 kJ/mol from the main method on average (1.3% of their free energies' mean size).", "runs": "The runs below include those on rival forms, whose warnings needn't apply to the forms that are used."}, "results": [{"model": "with 12 outer waters", "equation": "[GaCl₂(H₂O)₄]⁺ + Cl⁻ ⇌ [GaCl₃(H₂O)] + 3 H₂O", "known_error": "Against 553 binding constants that were measured, or follow from measured constants, ωB97M-V's values with 12 outer waters were 2.5 powers of ten off on average (50% of their mean size), with a mean error of +1.8. The other methods' average misses were: PBE0-D3(BJ) 3.3, r²SCAN-D4 2.9, CCSD(T) 2.5 (on 131). Between like-charged cases that differ only in the ion or the ligand, the 2741 changes were off by 67% of their measured mean size, and 92% of the 1754 of a power of ten or more had the right sign. Within one oxidation state, the 2708 changes were off by 67% of their measured mean size, and 92% of the 1736 of a power of ten or more had the right sign. The check of ωB97M-V, whose marks were 2 powers of ten, 50% and 85%, was missed. For the 270 with a ligand that we class, like this one, as binding by one donor, the mean error was +0.3, with a standard deviation of 1.9. For the 47 with this case's charges, the mean error was +0.0, with a standard deviation of 2.1. For the 7 with this ion, the mean error was +3.3, with a standard deviation of 3.2. For the 39 with this ligand, the mean error was −1.0, with a standard deviation of 2.0.", "scatter": "Independent searches of one solute's outer waters scatter by about 6 kJ/mol, which here is a standard deviation of about 1.5 in the value.", "log₁₀ K of binding": {"ωB97M-V": -3.1, "PBE0-D3(BJ)": 2.3, "r²SCAN-D4": -2.3, "CCSD(T)": 1.8}, "agreement": "The 4 methods differ in sign, and span 5.4, or 174% of ωB97M-V's value. They share the structures and the model of the water, whose errors aren't in that spread."}, {"model": "with no outer waters", "equation": "[GaCl₂(H₂O)₄]⁺ + Cl⁻ ⇌ [GaCl₃(H₂O)] + 3 H₂O", "known_error": "Against 553 binding constants that were measured, or follow from measured constants, ωB97M-V's values with no outer waters were 9.3 powers of ten off on average (185% of their mean size), with a mean error of +9.3. The other methods' average misses were: PBE0-D3(BJ) 10.0, r²SCAN-D4 10.1, LC-ωPBE-D3(BJ) 10.4, CCSD(T) 9.1 (on 188). Between like-charged cases that differ only in the ion or the ligand, the 2741 changes were off by 121% of their measured mean size, and 93% of the 1754 of a power of ten or more had the right sign. Within one oxidation state, the 2708 changes were off by 120% of their measured mean size, and 93% of the 1736 of a power of ten or more had the right sign. The check of ωB97M-V, whose marks were 2 powers of ten, 50% and 85%, was missed. For the 270 with a ligand that we class, like this one, as binding by one donor, the mean error was +6.9, with a standard deviation of 5.1. For the 47 with this case's charges, the mean error was +7.4, with a standard deviation of 4.2. For the 7 with this ion, the mean error was +16.2, with a standard deviation of 8.6. For the 39 with this ligand, the mean error was +8.3, with a standard deviation of 4.2.", "log₁₀ K of binding": {"ωB97M-V": 10.3, "PBE0-D3(BJ)": 12.6, "r²SCAN-D4": 9.9, "LC-ωPBE-D3(BJ)": 12.9, "CCSD(T)": 15.2}, "agreement": "The 5 methods agree in sign, and span 5.3, or 51% of ωB97M-V's value. They share the structures and the model of the water, whose errors aren't in that spread.", "in_another_continuum": {"ωB97M-V in C-PCM": 5.8}}], "free_energy's_parts_kJ_per_mol": {"ωB97M-V energy in a vacuum": -406.4, "ωB97M-V SMD solvation": 409.7, "B3LYP-D4 nuclear motion, with spin and symmetry": -62.1, "total with no outer waters": -58.8, "ωB97M-V change to the model with outer waters": 76.2, "total with 12 outer waters": 17.4}, "species": [{"species": "[GaCl₂(H₂O)₄]⁺", "spin": "singlet", "coordination_number": 6, "shape": "octahedral", "opposite_each_other": ["Cl and Cl", "H₂O and H₂O", "H₂O and H₂O"], "bonds_to_the_centre": [{"donor": "Cl", "B3LYP-D4_lengths_Å": [2.271, 2.271], "ωB97M-V_bond_orders": [0.73, 0.73]}, {"donor": "H₂O", "B3LYP-D4_lengths_Å": [2.073, 2.073, 2.074, 2.074], "ωB97M-V_bond_orders": [0.35, 0.35, 0.35, 0.35]}], "ωB97M-V_charges_e": {"Ga": 1.06, "Cl, on average": -0.47, "H₂O, on average": 0.22}, "most_positive_proton": {"on": "O", "ωB97M-V_charge_e": 0.446, "B3LYP-D4_bond_length_Å": 0.974}, "ωB97M-V_levels_eV": {"highest filled": -11.003, "lowest empty": 0.222}, "ωB97M-V_dipole_D": 0.07, "ωB97M-V_SMD_solvation_energy_kJ_per_mol": -319.5, "CCSD_T1_diagnostic": 0.0104, "B3LYP-D4_zero_point_energy_kJ_per_mol": 264.3, "symmetry_number": 8, "searched": {"relaxations by the learned potential": 264, "constitutions ranked by DFT": 12, "forms that DFT began to relax": 9}, "other_forms": [{"form": "[GaCl₂(H₂O)₃]⁺", "spin": "singlet", "shape": "trigonal bipyramidal", "donors": {"Cl": 2, "H₂O": 3}, "free_energy_above_it_with_no_outer_waters_kJ_per_mol": {"ωB97M-V": 13.0, "PBE0-D3(BJ)": 9.0, "r²SCAN-D4": 15.9, "LC-ωPBE-D3(BJ)": 8.0}}], "its_clusters_with_outer_waters": [{"hydrogen_bonds_given_to_the_outer_waters": 7, "hydrogen_bonds_taken_from_them": 1, "ωB97M-V_charge_on_them_e": 0.58, "B3LYP-D4_bonds_to_the_centre_Å": {"Cl": [2.337, 2.343], "H₂O": [1.991, 2.035, 2.036, 2.052]}, "ωB97M-V_chemical_potential_less_that_with_no_outer_waters_kJ_per_mol": -27.8}]}, {"species": "Cl⁻", "spin": "singlet", "ωB97M-V_most_negative_donor's_charge_e": -1.0, "ωB97M-V_levels_eV": {"highest filled": -8.9, "lowest empty": 2.17}, "ωB97M-V_dipole_D": 0.0, "ωB97M-V_SMD_solvation_energy_kJ_per_mol": -269.7, "CCSD_T1_diagnostic": 0.0066, "B3LYP-D4_zero_point_energy_kJ_per_mol": 0.0, "symmetry_number": 1, "its_clusters_with_outer_waters": [{"hydrogen_bonds_given_to_the_outer_waters": 0, "hydrogen_bonds_taken_from_them": 4, "ωB97M-V_charge_on_them_e": -0.25, "ωB97M-V_chemical_potential_less_that_with_no_outer_waters_kJ_per_mol": -32.2}, {"hydrogen_bonds_given_to_the_outer_waters": 0, "hydrogen_bonds_taken_from_them": 4, "ωB97M-V_charge_on_them_e": -0.27, "ωB97M-V_chemical_potential_less_that_with_no_outer_waters_kJ_per_mol": -30.5}, {"hydrogen_bonds_given_to_the_outer_waters": 0, "hydrogen_bonds_taken_from_them": 4, "ωB97M-V_charge_on_them_e": -0.26, "ωB97M-V_chemical_potential_less_that_with_no_outer_waters_kJ_per_mol": -31.9}]}, {"species": "[GaCl₃(H₂O)]", "spin": "singlet", "coordination_number": 4, "shape": "tetrahedral", "bonds_to_the_centre": [{"donor": "Cl", "B3LYP-D4_lengths_Å": [2.186, 2.187, 2.188], "ωB97M-V_bond_orders": [0.86, 0.86, 0.85]}, {"donor": "H₂O", "B3LYP-D4_lengths_Å": [1.991], "ωB97M-V_bond_orders": [0.39]}], "ωB97M-V_charges_e": {"Ga": 0.94, "Cl, on average": -0.4, "H₂O": 0.26}, "most_positive_proton": {"on": "O", "ωB97M-V_charge_e": 0.463, "B3LYP-D4_bond_length_Å": 0.976}, "ωB97M-V_levels_eV": {"highest filled": -10.999, "lowest empty": 0.235}, "ωB97M-V_dipole_D": 8.43, "ωB97M-V_SMD_solvation_energy_kJ_per_mol": -87.0, "CCSD_T1_diagnostic": 0.0106, "B3LYP-D4_zero_point_energy_kJ_per_mol": 75.3, "symmetry_number": 3, "searched": {"relaxations by the learned potential": 352, "constitutions ranked by DFT": 11, "forms that DFT began to relax": 10}, "other_forms": [{"form": "[GaCl₃(H₂O)₂]", "spin": "singlet", "shape": "trigonal bipyramidal", "donors": {"Cl": 3, "H₂O": 2}, "free_energy_above_it_with_no_outer_waters_kJ_per_mol": {"ωB97M-V": 6.8, "PBE0-D3(BJ)": 11.1, "r²SCAN-D4": 5.5, "LC-ωPBE-D3(BJ)": 12.3}}, {"form": "[GaCl₃(H₂O)₃]", "spin": "singlet", "shape": "octahedral", "donors": {"Cl": 3, "H₂O": 3}, "free_energy_above_it_with_no_outer_waters_kJ_per_mol": {"ωB97M-V": 21.6, "PBE0-D3(BJ)": 31.4, "r²SCAN-D4": 18.7, "LC-ωPBE-D3(BJ)": 35.1}}], "B3LYP-D4_harmonic_wavenumbers_cm⁻¹": "102 104 124 126 138 167 343 388 388 402 510 767 1599 3683 3749", "B3LYP-D4_atoms_Å": "Ga 0.000 0.000 0.000; Cl -1.340 -0.688 1.586; Cl -0.961 1.208 -1.549; Cl 1.332 -1.551 -0.782; O 1.148 1.325 0.943; H 1.786 1.823 0.397; H 1.641 1.004 1.722", "forms_compared_with_outer_waters": {"about": "Each is from its own search, and as DFT left it. Their free energies are by ωB97M-V and the learned potential's vibrations, and are unsure by about 10 kJ/mol. ", "forms": [{"form": "[GaCl₃(H₂O)]", "spin": "singlet", "shape": "tetrahedral", "donors": {"Cl": 3, "H₂O": 1}, "free_energy_kJ_per_mol": 0}, {"form": "[GaCl₃(H₂O)₂]", "spin": "singlet", "shape": "trigonal bipyramidal", "donors": {"Cl": 3, "H₂O": 2}, "free_energy_kJ_per_mol": 0}, {"form": "[GaCl₃(H₂O)₃]", "spin": "singlet", "shape": "octahedral", "donors": {"Cl": 3, "H₂O": 3}, "free_energy_kJ_per_mol": 1}]}, "its_clusters_with_outer_waters": [{"hydrogen_bonds_given_to_the_outer_waters": 2, "hydrogen_bonds_taken_from_them": 3, "ωB97M-V_charge_on_them_e": 0.21, "B3LYP-D4_bonds_to_the_centre_Å": {"Cl": [2.205, 2.211, 2.212], "H₂O": [1.887]}, "ωB97M-V_chemical_potential_less_that_with_no_outer_waters_kJ_per_mol": -10.3}], "the_first_cluster's_B3LYP-D4_atoms_Å": "Ga 0.000 0.000 0.000; Cl -0.936 -1.278 1.534; Cl -0.633 2.108 0.222; Cl -0.479 -0.711 -2.039; O 1.867 -0.008 0.274; H 2.454 0.473 -0.424; H 2.360 -0.848 0.616; O 3.164 -1.987 1.188; H 3.287 -2.731 0.535; H 2.669 -2.348 1.965; O 5.892 -2.235 -1.393; H 5.304 -1.716 -1.991; H 5.911 -1.718 -0.558; O 5.484 1.754 0.050; H 5.586 0.853 0.446; H 6.296 1.898 -0.461; O 3.310 1.196 -1.446; H 2.783 1.984 -1.729; H 4.113 1.517 -0.957; O 2.019 -3.245 -5.377; H 2.587 -2.464 -5.599; H 1.175 -3.080 -5.823; O 5.622 -0.804 1.038; H 4.748 -1.218 1.245; H 6.197 -1.002 1.792; O 4.004 -0.961 -2.998; H 3.279 -1.606 -2.817; H 3.743 -0.142 -2.516; O 1.575 -2.835 3.239; H 1.788 -2.445 4.102; H 0.761 -2.381 2.960; O 3.727 -1.112 -5.715; H 3.309 -0.312 -6.068; H 3.858 -0.933 -4.749; O 3.689 -3.825 -0.702; H 4.531 -3.383 -0.963; H 3.061 -3.581 -1.419; O 1.572 3.178 -2.154; H 0.856 3.026 -1.511; H 1.854 4.092 -1.992; O 1.991 -2.861 -2.679; H 1.194 -2.357 -2.443; H 1.908 -3.060 -3.647"}], "run_times": ["a search by a learned potential (OrbMol-v2, with a cheap continuum), with single points by B3LYP-D4 in C-PCM water in PySCF, 3 runs (3 to 15 atoms): 18 to 118 s each on 8 vCPUs (AMD EPYC, Intel Xeon).", "relaxation of the likeliest forms by B3LYP-D4 in C-PCM water, in PySCF, 4 runs (10 to 15 atoms): 187 to 351 s each on 8 vCPUs (AMD EPYC, Intel Xeon).", "a search by a learned potential (OrbMol-v2, with a cheap continuum), with single points and forces by B3LYP-D4 in C-PCM water in PySCF, 2 runs (13 to 15 atoms): 114 to 175 s each on 8 vCPUs (AMD EPYC).", "relaxation of the likeliest forms by B3LYP-D4 in C-PCM water, in PySCF (3 atoms): 17 s on 4 vCPUs (AMD EPYC).", "vibrations by B3LYP-D4 in C-PCM water, in PySCF, 3 runs (3 to 10 atoms): 5 to 230 s each on 4 vCPUs (AMD EPYC).", "def2-TZVPD single points in PySCF, in four functionals in SMD water, and in ωB97M-V also in C-PCM and a vacuum, 13 runs (1 to 15 atoms): 9 to 409 s each on 4 vCPUs (AMD EPYC, Intel Xeon).", "vibrations by B3LYP-D4 in C-PCM water, in PySCF, 3 runs (12 to 15 atoms): 104 to 177 s each on 16 vCPUs (AMD EPYC, Intel Xeon).", "a search of outer waters by a learned potential (OrbMol-v2, with a cheap continuum), 7 runs (37 to 51 atoms): 419 to 909 s each on 32 vCPUs (AMD EPYC, Intel Xeon).", "relaxation with outer waters by B3LYP-D4 in C-PCM water, in PySCF, 7 runs (37 to 51 atoms): 310 to 834 s each on 16 vCPUs (AMD EPYC, Intel Xeon).", "vibrations with outer waters by B3LYP-D4 in C-PCM water, in PySCF, 7 runs (37 to 51 atoms): 642 to 1,740 s each on 32 vCPUs (AMD EPYC, Intel Xeon).", "def2-TZVPD single points in PySCF, in three functionals in SMD water, 4 runs (43 to 51 atoms): 754 to 1,294 s each on 16 vCPUs (AMD EPYC, Intel Xeon).", "single point by B3LYP-D4 in C-PCM water, in PySCF (1 atoms): 11 s on 4 vCPUs (AMD EPYC).", "def2-TZVPD single points in PySCF, in three functionals in SMD water, 3 runs (37 atoms): 535 to 639 s each on 8 vCPUs (AMD EPYC, Intel Xeon).", "a search for forms with more bound waters by a learned potential (OrbMol-v2, with a cheap continuum), with single points by B3LYP-D4 in C-PCM water in PySCF (13 atoms): 23 s on 8 vCPUs (Intel Xeon)."]}